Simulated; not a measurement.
{"formula": "Na2SnTeO6", "space_group": "P2_1/c", "property": "elastic stiffness", "method": {"name": "r²SCAN, from the stresses under strains of about 1% with the atoms relaxed, at 0 K", "program": "dft", "known_error": "In our tests of r²SCAN on semiconductors and insulators without moments, the bulk modulus was typically 6% from the measured one (167 crystals), and the shear modulus 4%, mostly too high (57)."}, "notes": ["The constants are the independent ones, in Voigt's notation, with x along a and y in the plane of a and b.", "The first three moduli are a polycrystal's, as Hill's means of Reuss's and Voigt's bounds, and they give the sound speeds and the Debye temperature. The hydrostatic bulk modulus is a single crystal's, in the limit of zero pressure. The minimum conductivity is Cahill's estimate of what vibrations alone would carry in the same solid fully disordered, at high temperature, and isn't the crystal's.", "An elastically stable crystal can still have unstable vibrations.", "The values leave out spin–orbit coupling.", "The remaining notes are on the crystal's structure and ground state.", "A real form can lie above another if it is made at high pressure or temperature. DFT can also misrank two forms, as r²SCAN puts rutile above anatase, and hcp Co above bcc.", "The gap of an oxide of Zn, Cd, In or tetravalent Sn in r²SCAN is often half the real one."], "values": {"bulk_modulus_GPa": 142, "shear_modulus_GPa": 96.3, "young_modulus_GPa": 236, "poisson_ratio": 0.22, "elastically_stable": true, "elastic_constants_GPa": {"C11": 246, "C12": 103, "C13": 56.3, "C22": 277, "C23": 71.6, "C33": 300, "C44": 90.7, "C55": 82.3, "C66": 119, "C15": -0.5, "C25": -1.4, "C35": 4.1, "C46": -1.8}, "density_g_per_cm3": 5.65, "hydrostatic_bulk_modulus_GPa": 142, "bulk_modulus_bounds_GPa": [142, 143], "shear_modulus_bounds_GPa": [94.8, 97.8], "universal_anisotropy_index": 0.17, "bulk_over_shear_modulus": 1.48, "young_moduli_along_x_y_z_GPa": [205, 226, 277], "linear_compressibilities_along_x_y_z_per_TPa": [2.7, 2.0, 2.35], "longitudinal_sound_speed_km_per_s": 6.92, "transverse_sound_speed_km_per_s": 4.13, "mean_sound_speed_km_per_s": 4.57, "debye_temperature_K": 604, "minimum_lattice_thermal_conductivity_W_per_m_K": 1.7}, "structure": {"cell": {"a": 5.405, "b": 5.483, "c": 9.41, "beta": 125.07}, "sites": [["Na", "4e", 0.2406, 0.0409, 0.7498], ["Sn", "2a", 0, 0, 0], ["Te", "2d", 0.5, 0, 0.5], ["O", "4e", 0.1664, 0.1966, 0.4547], ["O", "4e", 0.2601, 0.7131, 0.4526], ["O", "4e", 0.3487, 0.0251, 0.2589]], "relaxed_in": "r²SCAN", "starting_structure": "a measured one from the Crystallography Open Database"}, "ground_state": {"method": "r²SCAN", "program": "dft", "energy_above_hull_meV_per_atom": 43, "magnetic_order": "none"}, "notes_on_the_results": {"notes": ["The remaining notes are on the crystal's structure and ground state.", "The crystal lies 43 meV per atom above another structure of this formula, one from our own calculations in space group R3."]}, "run_times": {"this_property": ["r²SCAN relaxation in a fixed cell for the elastic constants, 9 runs (20 atoms, 90 k-points): from 9 s (4 steps) to 20 s (5 steps) on 16 vCPUs (AMD EPYC), summing to 2.2 min."]}}